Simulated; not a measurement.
{"what": "Modifying a surface, as before an etch: added Cl, on bare HfN(100)", "coverage": "16 Cl atoms in the cell, which is 19.6 per nm², or 2 for each (1×1) cell of the unreconstructed face", "series": "The coverage changes, through 1, 2, 4, 6, 8, 12 and 16 in the cell.", "method": "Plane-wave PAW DFT in our DFT code, with a smooth cutoff centred on 570 eV, a shifted 4×4 mesh, a dipole correction, and Gaussian smearing of 0.2 eV, extrapolated to zero. Slabs and gases were relaxed in r²SCAN+rVV10. RPBE and rev-vdW-DF2 are single points on the r²SCAN+rVV10 structures and lattice, and of those only rev-vdW-DF2 has dispersion. The cell keeps the untreated lattice, so a modified layer can be strained. Energies have no zero-point, thermal or spin–orbit terms, and none is a barrier. Each slab's energy had a search for lower electronic states, spin-polarised ones included. Each gas is the lowest of a few shapes, in each functional's own lowest spin, which needn't be the measured ground state.", "starting_surface": "Hf₃₂N₃₂, over 81.5 Å². The slab was cut from the bulk crystal, with 4 atomic layers. The lowest 2 are held at the bulk's places.", "search": "Basin hopping with short anneals, on the learned potentials PET-MAD-XS and PET-MAD-S (1.6), which have no spin, tried 26,909 structures, with the added atoms on the surface, in its bonds and beneath it. From the lowest, 200 more were tried on another learned potential. The lowest structures on like materials and with other added elements were also tried here, first on a learned potential. The surface's own atoms could move, but none was added or lost. A structure didn't count if a molecule had come off, if two like added atoms had bonded, if one lay among the held atoms, or if it stood over 6 Å above the starting top. DFT calculated 19 of them and relaxed 1, with PET-MAD-S choosing the optimiser's steps. DFT ranked them without spin, apart from the few that had a search for lower states, and then tried 8 of the others again with spin. The lowest in this cell needn't be the real surface's form, nor one that it can reach.", "known_errors": "This surface's values haven't been checked against measurements. On elemental metals, r²SCAN+rVV10 overbound 14 measured adatoms by a mean 12% of their bonds (0.41 eV), and RPBE erred by 5%. Against nine measured enthalpies of reactions among main-group gases, the bare electronic energies were off by a mean 2% (0.16 eV) in r²SCAN+rVV10, 8% in RPBE, 5% in rev-vdW-DF2 and 2% in HSE06. Against four of tungsten's fluorides, which also lack spin–orbit coupling, r²SCAN+rVV10 overbound by a mean 7% (0.9 eV). Removal energies haven't been checked against measurements, and aren't etch rates. They can jump by several eV between coverages, with how well the hole heals. Of about 1,600 whose remaining atoms another calculation also reached, a fifth were over 10% lower with the rest in its lowest known form. RPBE's removal energies can be far below the others'. In one test each on Si, TiN and HfO₂, relaxing the slabs in RPBE at its own volume raised them by 1, 5 and 19% (up to 0.65 eV), which closed under a fifth of that difference. A second search, twice as hard and from another seed, ended over 0.05 eV a cell above or below the first in 3 of 78 plain overlayers, and in 33 of 76 rebuilt layers. Those 33 differed by a median 3% of the mean reaction energy (0.04 eV), and four by over 10%. On the same structures and one k-point, VASP differed from our DFT code by a mean 0.7% in both 173 reaction energies (0.01 eV) and 100 removal energies (0.03 eV). Lower structures can still have been missed. A rebuilt layer's shift of levels depends on the structure that its search ended in, which all the methods share. In 76 such layers a second search moved it by a mean 22% (0.24 eV) in r²SCAN+rVV10, and by up to 2 eV, with a change of sign. It moved 78 plain overlayers' shifts by a mean 4%, and seven of those by 0.05 to 0.5 eV.", "doubts": ["Some of these results are doubtful; see the notes after them."], "lowest_structure_in_r²SCAN+rVV10": "Back bonds broken in the cell: 16. Added atoms that lie beneath a neighbour: 8. Atoms other than H, N, O, S and halogens that lie over 1.2 Å from the starting places that they best match: 8 Hf (up to 5.4 Å; 8 lifted by over 1.5 Å, and at most 5.4). With so many moved, another matching of the atoms could give far fewer broken and new bonds. The added atoms have parted a group of 32 of its own atoms from the rest, so which atom came from where is unsure.", "reaction_energies_eV (negative is downhill)": [{"reaction": "1/2 Cl₂(g) → Cl(surface)", "mean_from_the_starting_surface": {"r²SCAN+rVV10": -2.64, "RPBE": -2.01, "rev-vdW-DF2": -2.31}, "methods_on_its_sign": "they agree", "mean_from_12_to_16_in_the_cell": {"r²SCAN+rVV10": -2.45, "RPBE": -1.43, "rev-vdW-DF2": -2.13}}, {"reaction": "Cl(g) → Cl(surface)", "mean_from_the_starting_surface": {"r²SCAN+rVV10": -3.95, "RPBE": -3.3, "rev-vdW-DF2": -3.73}, "methods_on_its_sign": "they agree"}, {"reaction": "HCl(g) → Cl(surface) + 1/2 H₂(g)", "mean_from_the_starting_surface": {"r²SCAN+rVV10": -1.68, "RPBE": -1.1, "rev-vdW-DF2": -1.45}, "methods_on_its_sign": "they agree"}], "taking_off_an_atom": {"about": "The energy to take one atom of the surface into the gas, alone or with ligands from within 5 Å. PET-MAD-S ranked up to 12 unlike atoms that have enough within that reach, mostly with only their own and the nearest others, and DFT relaxed what the easiest of those left behind. That had no further search, so each value is an upper bound on its reaction's energy in this cell. A lone atom was taken from a modified site. Bonds and moves are net changes, since a like atom can drop into the hole. Only these products were tried.", "from_this_surface": [{"leaves_as": "HfCl(g)", "its_unpaired_electrons_in_r²SCAN+rVV10": 1, "energy_eV": {"r²SCAN+rVV10": 8.19, "RPBE": 6.02, "rev-vdW-DF2": 7.97}, "methods_on_the_sign": "they agree", "bonds_cut": {"Hf–N": 5}, "its_ligands": "It had 1 of its 1 ligand already.", "atoms_tried": 2, "largest_move_of_the_rest_Å": 0.24, "doubts": ["Some of these results are doubtful; see the notes after them."], "notes_on_the_results": {"doubts": ["In r²SCAN+rVV10 the program warned of: density in vacuum.", "In RPBE the program warned of: density in vacuum.", "In rev-vdW-DF2 the program warned of: density in vacuum."]}}, {"leaves_as": "HfCl₄(g)", "its_unpaired_electrons_in_r²SCAN+rVV10": 0, "energy_eV": {"r²SCAN+rVV10": 4.27, "RPBE": 0.72, "rev-vdW-DF2": 3.83}, "methods_on_the_sign": "they agree", "bonds_cut": {"Hf–N": 5, "Hf–Cl": 4}, "net_bonds_gained_by_the_rest": {"Hf–Cl": -1}, "its_ligands": "It had 1 of its 4 ligands, and took 3 from other atoms.", "atoms_tried": 2, "largest_move_of_the_rest_Å": 1.64, "doubts": ["Some of these results are doubtful; see the notes after them."], "notes_on_the_results": {"doubts": ["It's magnetic in r²SCAN+rVV10 (0.7 μB over all atoms) but hardly or not at all in RPBE, so that may be r²SCAN's known excess of magnetism.", "In r²SCAN+rVV10 the program warned of: density in vacuum.", "In RPBE the program warned of: density in vacuum.", "In rev-vdW-DF2 the program warned of: density in vacuum."]}}], "from_the_starting_surface": [{"leaves_as": "Hf(g)", "its_unpaired_electrons_in_r²SCAN+rVV10": 2, "energy_eV": {"r²SCAN+rVV10": 8.68, "RPBE": 7.59, "rev-vdW-DF2": 8.72}, "methods_on_the_sign": "they agree", "bonds_cut": {"Hf–N": 5}, "atoms_tried": 1, "largest_move_of_the_rest_Å": 0.16}]}, "the_modified_layer": {"about": "All in r²SCAN+rVV10, as means over each group. For the surface's own atoms, two numbers are the values before and after the modification. Bonds are judged by distance. A back bond joins two of the starting surface's atoms, other than H and terminal groups, and counts as broken once it's 25% longer or another atom has gone into it. ICOHP (more negative for a stronger covalent bond, and not a bond energy) and the bond order ICOBI come from our DFT code's own, still provisional projection, and compare only between bonds of the same elements. Bader's charges are left out where their basins are in doubt. Löwdin's depend on the projection, and show only trends.", "added_atoms": [{"atoms": "8 Cl, bonded to 2 Hf, with at least one of those over 0.6 Å above it", "height_over_those_Å": 0.0, "Bader_charge_e": -0.71, "Löwdin_charge_e": -0.25, "Cl–Hf": {"length_Å": 2.531, "ICOHP_eV": -3.83, "ICOBI": 0.51}}, {"atoms": "4 Cl, bonded to 2 Hf", "height_over_those_Å": 1.99, "Bader_charge_e": -0.62, "Löwdin_charge_e": -0.18, "Cl–Hf": {"length_Å": 2.548, "ICOHP_eV": -3.54, "ICOBI": 0.56}}, {"atoms": "4 Cl, bonded to 1 Hf", "height_over_those_Å": 2.33, "Bader_charge_e": -0.59, "Löwdin_charge_e": -0.21, "Cl–Hf": {"length_Å": 2.326, "ICOHP_eV": -6.2, "ICOBI": 1.04}}], "lowest_and_highest_added_atom_over_the_starting_top_Å": [-2.05, 5.2], "mean_distance_to_the_nearest_like_added_atom_Å": {"Cl": 3.19}, "the_surface's_atoms": [{"atoms": "16 Hf, bonded to 1 Cl of the added atoms", "rise_Å": 0.32, "Bader_charge_e": [2.02, 2.26], "change_of_Löwdin_charge_e": 0.17, "back_bonds_an_atom": {"before": 5.5, "kept": 5.0, "broken": 0.5}, "kept_back_bonds": {"to": "N", "length_Å": [2.248, 2.244], "ICOHP_eV": [-3.85, -4.07], "ICOBI": [0.519, 0.561]}}, {"atoms": "4 lifted Hf, bonded to 1 Cl of the added atoms", "rise_Å": 5.21, "Bader_charge_e": [1.95, 2.31], "change_of_Löwdin_charge_e": 0.28, "back_bonds_an_atom": {"before": 6.0, "kept": 5.0, "broken": 1.0}, "kept_back_bonds": {"to": "N", "length_Å": [2.271, 2.262], "ICOHP_eV": [-3.45, -3.78], "ICOBI": [0.431, 0.512]}}, {"atoms": "4 lifted Hf, bonded to 2 Cl of the added atoms", "rise_Å": 5.36, "Bader_charge_e": [1.95, 2.34], "change_of_Löwdin_charge_e": 0.37, "back_bonds_an_atom": {"before": 6.0, "kept": 5.0, "broken": 1.0}, "kept_back_bonds": {"to": "N", "length_Å": [2.271, 2.331], "ICOHP_eV": [-3.45, -3.28], "ICOBI": [0.431, 0.471]}}], "broken_back_bonds_in_the_cell": 16, "the_cell's_net_and_summed_absolute_moments_μB": {"after": [0.62, 0.6], "note": "0.6 of that last sum lies on the held atoms at the slab's back, and not in the modified layer."}}, "levels_eV": {"work_function_before_and_after": {"r²SCAN+rVV10": [2.45, 5.79], "RPBE": [2.22, 5.57], "rev-vdW-DF2": [2.84, 5.88]}, "its_change": {"r²SCAN+rVV10": 3.34, "RPBE": 3.36, "rev-vdW-DF2": 3.04}}, "other_structures": {"others_that_r²SCAN+rVV10_relaxed_to_within_0.01_to_0.2_eV_a_cell": 0}, "structure": {"about": "Relaxed in r²SCAN+rVV10, in Cartesian Å, and without its 16 deepest atoms.", "cell": [[9.03, 0.0, 0.0], [0.0, 9.03, 0.0], [0.0, 0.0, 26.0]], "added": ["Cl 2.26 4.51 14.04", "Cl 6.77 9.03 14.04", "Cl 4.51 2.26 14.04", "Cl 9.03 6.77 14.04", "Cl 1.13 1.13 13.86", "Cl 3.39 7.90 13.86", "Cl 5.64 5.64 13.86", "Cl 7.90 3.39 13.86", "Cl 6.77 6.77 6.79", "Cl 2.26 6.77 6.79", "Cl 9.03 4.51 6.79", "Cl 0.00 0.00 6.79", "Cl 2.25 2.25 6.79", "Cl 6.77 2.26 6.79", "Cl 4.51 9.03 6.79", "Cl 4.52 4.52 6.79"], "others": ["Hf 0.00 2.26 11.88", "Hf 6.77 4.51 11.88", "Hf 4.51 6.77 11.88", "Hf 2.26 9.03 11.88", "Hf 6.77 9.03 11.72", "Hf 0.00 6.77 11.72", "Hf 2.26 4.51 11.72", "Hf 4.51 2.26 11.72", "N 2.24 6.75 11.42", "N 4.49 4.49 11.42", "N 6.75 2.24 11.42", "N 9.01 9.01 11.42", "N 4.54 0.02 11.42", "N 2.28 2.28 11.42", "N 0.02 4.54 11.42", "N 6.79 6.79 11.42", "N 2.26 9.03 9.51", "N 6.77 4.51 9.51", "N 4.51 6.77 9.51", "N 0.00 2.26 9.51", "N 4.51 2.26 9.43", "N 0.00 6.77 9.43", "N 2.26 4.51 9.43", "N 6.77 9.03 9.43", "Hf 6.77 6.77 9.32", "Hf 0.01 0.01 9.32", "Hf 6.78 2.26 9.32", "Hf 9.02 4.51 9.32", "Hf 2.25 2.25 9.32", "Hf 4.52 4.52 9.32", "Hf 2.26 6.78 9.32", "Hf 4.51 9.02 9.32", "Hf 4.51 4.51 4.26", "Hf 6.77 6.77 4.26", "Hf 4.51 0.00 4.26", "Hf 6.77 2.26 4.26", "Hf 0.00 4.51 4.26", "Hf 2.26 6.77 4.26", "Hf 0.00 0.00 4.26", "Hf 2.26 2.26 4.26", "N 6.77 4.51 4.26", "N 0.00 6.77 4.26", "N 6.77 0.00 4.26", "N 0.00 2.26 4.26", "N 2.26 4.51 4.26", "N 4.51 6.77 4.26", "N 2.26 0.00 4.26", "N 4.51 2.26 4.26"]}, "notes_on_the_results": {"doubts": ["It's magnetic in r²SCAN+rVV10 (0.6 μB over all atoms) but hardly or not at all in RPBE, so that may be r²SCAN's known excess of magnetism.", "In r²SCAN+rVV10 the program warned of: density in vacuum.", "In RPBE the program warned of: density in vacuum.", "In rev-vdW-DF2 the program warned of: density in vacuum.", "An added atom is bonded to a held one, so the slab is thin for this layer.", "In r²SCAN+rVV10 the work function of the slab's held back has moved by -0.43 eV (14%), so the slab is thin for this layer."]}, "run_times": ["r²SCAN+rVV10 relaxation of the starting surface in our DFT code, with other functionals' single points (64 atoms): 7,246 s on 16 vCPUs (Intel Xeon).", "r²SCAN+rVV10 relaxations of a gas in our DFT code, with other functionals' single points, 7 runs (1 to 5 atoms): 29 to 4,116 s each on 8 vCPUs (AMD EPYC, AMD EPYC 9755, Intel Xeon).", "relaxations with the treatment undone, on the learned potential PET-MAD-S (1.6): 19 s on 32 vCPUs (AMD EPYC 9755).", "r²SCAN+rVV10 relaxations of the surfaces that products leave behind, in our DFT code, with other functionals' single points, 2 runs (63 to 75 atoms): 1,274 to 7,338 s each on 32 vCPUs (AMD EPYC, Intel Xeon 6975P-C).", "basin hopping on the learned potentials PET-MAD-XS and PET-MAD-S (1.6), 2 runs (80 atoms): 1,986 to 2,642 s each on 16 vCPUs (AMD EPYC).", "random changes to structures, with no calculation: 8 s on 4 vCPUs (Intel Xeon).", "relaxations with a learned potential, and not DFT, 2 runs (80 atoms): 1 to 9 s each on one shared H100.", "r²SCAN+rVV10 relaxations of a coverage's candidates in our DFT code, with other functionals' single points, 2 runs (80 atoms): 3,601 to 5,127 s each on 32 vCPUs (AMD EPYC).", "a look for atoms to remove, on the learned potential PET-MAD-S (1.6): 27 s on 32 vCPUs (AMD EPYC 9755)."]}